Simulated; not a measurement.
{"formula": "Zr4Zn3", "space_group": "I4/mmm", "property": "electric field gradients and quadrupole couplings", "method": {"name": "r²SCAN", "program": "dft", "known_error": "In our tests on 74 crystals, none a known magnet or with a U, 83 quadrupole couplings lay typically 10% from the measured ones, but small ones can be far off, and in four salts with nearly degenerate d orbitals Fe's Mössbauer splittings were mostly 1.6 to 3 times too large."}, "notes": ["The gradients are for atoms at rest. Vzz is the tensor's principal value of largest size. A coupling is the size of eQVzz/h, for the isotope's tabulated quadrupole moment Q (Stone, IAEA, INDC(NDS)-0833, 2021). A site's number counts its element's sites in the structure's order.", "The gradients are those of the magnetic state, whose order, uneven filling of the orbitals or slight distortion can give a site a gradient or an asymmetry that the structure's symmetry forbids. Where it makes a site's atoms differ, the largest is given. An NQR line leaves out the hyperfine field of that order, which would split it."], "caution": "Some of these results are doubtful; see the notes after them.", "values": {"sites": {"Zr1": {"Vzz_1e21_V_per_m2": -1.43, "asymmetry": 0.0, "isotope": "91Zr", "quadrupole_coupling_size_MHz": 6.09, "highest_NQR_line_MHz": 1.83}, "Zr2": {"Vzz_1e21_V_per_m2": -1.65, "asymmetry": 0.0, "isotope": "91Zr", "quadrupole_coupling_size_MHz": 7.01, "highest_NQR_line_MHz": 2.1}, "Zn1": {"Vzz_1e21_V_per_m2": -2.64, "asymmetry": 0.0, "Vzz_axis": "along c", "isotope": "67Zn", "quadrupole_coupling_size_MHz": 7.78, "highest_NQR_line_MHz": 2.34}, "Zn2": {"Vzz_1e21_V_per_m2": -2.83, "asymmetry": 0.0, "Vzz_axis": "along c", "isotope": "67Zn", "quadrupole_coupling_size_MHz": 8.34, "highest_NQR_line_MHz": 2.5}}}, "structure": {"cell": {"a": 3.13, "c": 27.667}, "sites": [["Zr", "4e", 0, 0, 0.1523], ["Zr", "4e", 0, 0, 0.4308], ["Zn", "2a", 0, 0, 0], ["Zn", "4e", 0, 0, 0.2754]], "relaxed_in": "r²SCAN", "starting_structure": "a calculated one from the Alexandria database"}, "ground_state": {"method": "r²SCAN", "program": "dft", "energy_above_hull_meV_per_atom": 97, "magnetic_order": "ferromagnetic", "kind_of_order_is_decided_in_this_method": false}, "notes_on_the_results": {"notes": ["At Zr1 and Zr2, a coarser mesh of k-points may change the gradient by up to a quarter, or by 0.04 × 10²¹ V/m² where it is small.", "The remaining notes are on the crystal's structure and ground state.", "Another structure of this formula, one from Alexandria in space group P6/mmm, lies 78 meV per atom below the crystal.", "The magnetic order is undecided, since the lowest states are too close to rank with confidence. DFT often gives a metal weak moments that the real one lacks, so this one's may not be real."]}, "run_times": {"this_property": ["r²SCAN single point with electric field gradients, 2 runs (7 atoms, spin-polarised): 20 s (1,323 k-points) and 61 s (3,136 k-points) on 16 vCPUs."]}}